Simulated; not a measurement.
{"formula": "Tl2InAlSe4", "space_group": "C2", "property": "band gap", "method": {"name": "HSE06, without phonons or spin–orbit coupling, but for the values that name the coupling", "program": "dft", "known_error": "In our tests on 56 compounds of Tl, Pb or Bi, HSE06 without spin–orbit coupling missed the measured gap by 0.5 eV on average, and was usually too wide."}, "notes": ["HSE06's band edges were sought on its k-mesh, at points where the ground state's bands lie at or near their edges, and where its own levels pointed to a narrower gap. So a place that symmetry doesn't fix is usually taken from those bands, and is only rough.", "The change that spin–orbit coupling makes to the gap is from HSE06 made self-consistent with it.", "In our tests on 16 gaps under 4 eV, HSE06 with the coupling was 0.2 eV narrower than measured on average, and it can be 1 eV narrower in an ionic crystal.", "Coordinates of k are in the reciprocal axes of the conventional cell."], "values": {"band_gap_eV": 2.39, "gap_type": "indirect", "valence_top_at": "near k = (0, 0.71, 0)", "conduction_bottom_at": "near k = (0.31, 0, 0.09)", "least_direct_gap_eV": 2.71, "least_direct_gap_at": "near k = (0.53, 0, −0.05)", "band_gap_with_spin_orbit_eV": 2.17, "least_direct_gap_with_spin_orbit_eV": 2.43}, "structure": {"cell": {"a": 9.977, "b": 8.691, "c": 7.342, "beta": 132.6}, "sites": [["Tl", "2a", 0, 0, 0], ["Tl", "2b", 0, 0.7509, 0.5], ["In", "2a", 0, 0.5356, 0], ["Al", "2b", 0, 0.2885, 0.5], ["Se", "4c", 0.1743, 0.423, 0.4361], ["Se", "4c", 0.2299, 0.1802, 0.9043]], "relaxed_in": "r²SCAN+rVV10", "starting_structure": "a calculated one from the Alexandria database"}, "ground_state": {"method": "r²SCAN+rVV10", "program": "dft", "energy_above_hull_meV_per_atom": 61, "band_gap_eV": 2.03, "band_gap_with_spin_orbit_eV": 1.82, "magnetic_order": "none"}, "run_times": {"this_property": ["HSE06 single point with band energies, 2 runs (8 atoms): 20 s (16 k-points, bands at 4 k-points) and 23 s (45 k-points, bands at 11 k-points) on 16 vCPUs (Intel Xeon).", "HSE06+SOC single point with band energies (8 atoms, 16 k-points, bands at 4 k-points): 2.0 min on 16 vCPUs (Intel Xeon).", "Together these used 43 vCPU-minutes."]}}